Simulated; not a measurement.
{"formula": "TeO3", "space_group": "Pna2_1", "property": "orbital make-up of the electronic states", "method": {"name": "r²SCAN, with Löwdin's projections of the states", "program": "our DFT code", "known_error": "In our tests on 61 crystals, our DFT code and VASP agreed within 0.05 eV on a centre and 1 point on a share nine times in ten, but another choice of orbitals often changes a share by 10 to 60% of itself, and typically moves a centre by 0.1 eV, or by 0.3 for an early metal's d and 0.7 for a metal's p."}, "notes": ["Our DFT code projects the states on free atoms' orbitals, made orthogonal by Löwdin's method, and our own script averages over energy, so counts and shares are approximate.", "A shell's centre is the mean energy of the middle 80% of its filled states, over all its element's atoms, and its marks are the means around their 10% and 90% points. Its count includes its share of the bonds, so a formally empty shell has one too.", "What a shell has below the lowest energy that is counted, as in the 2s bands of N, O and F, is left out, so its count can be short.", "Energies are from the valence-band top, and states are counted down to −12 eV, or −17 for Te 5s. A shell may have gaps between its marks, so its centre is a mean and needn't be a level. Weight in a distant band can pull a mark far out, and the centre too.", "The shares of the highest filled and the lowest empty state are means over any states that are degenerate with them. Those within 0.3 eV can differ, since a flatter band nearby can outweigh that state.", "The rest of the states lies in shells that aren't named, such as most elements' outer s, or in no orbital, as between the atoms.", "These states are calculated without spin–orbit coupling, which would split Te 5p.", "The remaining notes are on the crystal's structure and ground state.", "The gap in r²SCAN is typically 20 to 30% too narrow, by our tests."], "values": {"filled_shells": {"Te 5s": {"electrons_per_atom": 0.7, "centre_eV": -10.16, "lower_mark_eV": -11.8, "upper_mark_eV": -6.1}, "Te 5p": {"electrons_per_atom": 1.3, "centre_eV": -5.78, "lower_mark_eV": -8.7, "upper_mark_eV": -3.0}, "O 2p": {"electrons_per_atom": 5.0, "centre_eV": -2.41, "lower_mark_eV": -6.8, "upper_mark_eV": -0.4}}, "shares_within_0.3_eV_of_the_valence_band_top_percent": {"O 2p": 98, "the rest": 2}, "shares_within_0.3_eV_of_the_conduction_band_bottom_percent": {"O 2p": 50, "Te 5s": 37, "Te 5p": 1, "the rest": 12}, "shares_of_the_highest_filled_state_percent": {"O 2p": 99, "the rest": 1}, "shares_of_the_lowest_empty_state_percent": {"O 2p": 49, "Te 5s": 38, "the rest": 13}}, "structure": {"cell": {"a": 9.569, "b": 7.975, "c": 5.051}, "sites": [["Te", "4a", 0.0898, 0.12, 0], ["Te", "4a", 0.1257, 0.5285, 0.2889], ["O", "4a", -0.0014, 0.0701, 0.3284], ["O", "4a", 0.0287, 0.5754, 0.9636], ["O", "4a", 0.065, 0.7506, 0.391], ["O", "4a", 0.1799, 0.3132, 0.1577], ["O", "4a", 0.2064, 0.1415, 0.6767], ["O", "4a", 0.2447, 0.4949, 0.5996]], "relaxed_in": "r²SCAN", "starting_structure": "a calculated one from the Materials Project"}, "ground_state": {"method": "r²SCAN", "program": "our DFT code", "energy_above_hull_meV_per_atom": 61, "magnetic_order": "none"}, "notes_on_the_results": {"notes": ["The remaining notes are on the crystal's structure and ground state.", "The crystal lies 61 meV per atom above another structure of this formula, a measured one (COD 7035629) in space group R-3c."]}, "run_times": {"this_property": ["Our DFT code, r²SCAN single point with density of states (32 atoms, 60 k-points, 462-point k-mesh for the density of states): 2.1 min on 16 vCPUs (Intel Xeon)."]}}